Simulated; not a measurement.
{"formula": "K3CuF6", "space_group": "P2_1/c", "property": "electric field gradients and quadrupole couplings", "method": {"name": "r²SCAN", "program": "dft", "known_error": "In our tests on 74 crystals, none a known magnet or with a U, 83 quadrupole couplings lay typically 10% from the measured ones, but small ones can be far off, and in four salts with nearly degenerate d orbitals Fe's Mössbauer splittings were mostly 1.6 to 3 times too large."}, "notes": ["The gradients are for atoms at rest. Vzz is the tensor's principal value of largest size. A coupling is the size of eQVzz/h, for the isotope's tabulated quadrupole moment Q (Stone, IAEA, INDC(NDS)-0833, 2021). A site's number counts its element's sites in the structure's order.", "The gradients are those of the magnetic state, whose order, uneven filling of the orbitals or slight distortion can give a site a gradient or an asymmetry that the structure's symmetry forbids. Where it makes a site's atoms differ, the largest is given. An NQR line leaves out the hyperfine field of that order, which would split it.", "The remaining notes are on the crystal's structure and ground state.", "r²SCAN can choose the wrong magnetic order, or give one to a crystal that really has none."], "caution": "The crystal's structure or ground state is in some doubt; see the notes after the results.", "values": {"sites": {"K1": {"Vzz_1e21_V_per_m2": 0.47, "asymmetry": 0.44, "isotope": "39K", "quadrupole_coupling_size_MHz": 0.684, "highest_NQR_line_MHz": 0.353}, "K2": {"Vzz_1e21_V_per_m2": -1.15, "asymmetry": 0.25, "isotope": "39K", "quadrupole_coupling_size_MHz": 1.68, "highest_NQR_line_MHz": 0.849}, "Cu": {"Vzz_1e21_V_per_m2": 0.34, "asymmetry": 0.41, "Vzz_axis": "towards a neighbouring F", "isotope": "63Cu", "quadrupole_coupling_size_MHz": 1.81, "highest_NQR_line_MHz": 0.928}, "F1": {"Vzz_1e21_V_per_m2": 12.1, "asymmetry": 0.02}, "F2": {"Vzz_1e21_V_per_m2": 11.9, "asymmetry": 0.06}, "F3": {"Vzz_1e21_V_per_m2": 12.1, "asymmetry": 0.07}}}, "structure": {"cell": {"a": 6.022, "b": 6.182, "c": 10.437, "beta": 124.78}, "sites": [["K", "2a", 0, 0, 0], ["K", "4e", 0.2633, 0.048, 0.7503], ["Cu", "2d", 0.5, 0, 0.5], ["F", "4e", 0.2054, 0.0303, 0.2888], ["F", "4e", 0.2855, 0.6736, 0.0392], ["F", "4e", 0.3839, 0.248, 0.0507]], "relaxed_in": "r²SCAN", "starting_structure": "a calculated one from the Alexandria database"}, "ground_state": {"method": "r²SCAN", "program": "dft", "energy_above_hull_meV_per_atom": 0, "magnetic_order": "antiferromagnetic", "kind_of_order_is_decided_in_this_method": false}, "notes_on_the_results": {"notes": ["By Löwdin's projections, Cu's d orbitals hold 8.77 electrons, and dxy + dx²−y² − (dxz + dyz)/2 − dz² is 0.00, with z along the axis of Vzz. These counts move charge from anions to cations, so they compare only between sites with like neighbours, and to about 0.03 electron. A positive imbalance makes Vzz more positive, but uneven p orbitals, which aren't counted, often outweigh it.", "The remaining notes are on the crystal's structure and ground state.", "The magnetic order is undecided, since the lowest states are too close to rank with confidence.", "The gap depends on the order: in r²SCAN and on the same k-points, another state, with a net moment of 2.0 μB per formula unit, has a gap that is 0.13 eV narrower.", "Without a U, the gap in r²SCAN of a compound with moments on an open d shell can be several times too narrow."]}, "run_times": {"this_property": ["r²SCAN single point with electric field gradients (40 atoms, 54 k-points, spin-polarised): 35 s on 16 vCPUs (AMD EPYC).", "r²SCAN single point (40 atoms, 54 k-points, spin-polarised): 58 s on 16 vCPUs (Intel Xeon).", "Together these used 25 vCPU-minutes."]}}